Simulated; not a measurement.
{"formula": "C18H8N4O2", "space_group": "C2/m", "property": "effective masses", "method": {"name": "r²SCAN+rVV10 without spin–orbit coupling or phonons, as the bare bands' conductivity masses, averaged over each edge's carriers at 300 K", "program": "The DFT code and BoltzTraP2 26.3.1", "known_error": "We have no test on crystals of molecules, whose masses depend strongly on the functional, and whose real carriers often hop as small polarons."}, "notes": ["A carrier's mass is the harmonic mean over directions.", "The distance to the next band is the least at one k-point, among the states within 0.1 eV of the edge.", "Coordinates of k are in the reciprocal axes of the conventional cell."], "caution": "Some of these results are doubtful; see the notes after them.", "values": {"electron_mass_mₑ": 2.4, "electron_masses_by_direction_mₑ": {"along b": 1.5, "along c": 1.9, "normal to the bc plane": 31}, "electron_density_of_states_mass_mₑ": 3.0, "effective_density_of_conduction_states_at_300_K_per_cm3": 1.3e+20, "conduction_bottom_at": "zone-boundary point k = (0, 1, 0.5)", "distance_to_the_next_conduction_band_eV": 0.48, "hole_mass_mₑ": 2.2, "hole_masses_by_direction_mₑ": {"at 15° from [101]": 0.92, "along b": 4.0, "at 32° from c": 22}, "hole_density_of_states_mass_mₑ": 3.8, "effective_density_of_valence_states_at_300_K_per_cm3": 1.9e+20, "valence_top_at": "Γ", "distance_to_the_next_valence_band_eV": 0.4}, "structure": {"cell": {"a": 10.333, "b": 15.953, "c": 3.683, "beta": 93.72}, "sites": [["C", "4i", 0.1281, 0, 0.2057], ["C", "8j", 0.0611, 0.2306, 0.1012], ["C", "8j", 0.0603, 0.3729, 0.1033], ["C", "8j", 0.0618, 0.0794, 0.0989], ["C", "8j", 0.1213, 0.154, 0.1977], ["H", "8j", 0.1076, 0.4313, 0.186], ["H", "8j", 0.2133, 0.1553, 0.3565], ["O", "4i", 0.2338, 0, 0.3788], ["N", "8j", 0.1205, 0.3036, 0.2046]], "relaxed_in": "r²SCAN+rVV10", "starting_structure": "a measured one from the Crystallography Open Database"}, "ground_state": {"method": "r²SCAN+rVV10", "program": "dft", "energy_above_hull_meV_per_atom": 273, "magnetic_order": "none"}, "notes_on_the_results": {"notes": ["HSE06 puts the valence top at zone-boundary point k = (0, 1, 0.5), so the holes' masses may differ from these.", "The gap of these bands, 1.67 eV, is well under HSE06's with spin–orbit coupling, 2.79, so their edges may be other states than the real ones, or have other shapes.", "The remaining notes are on the crystal's structure and ground state.", "Its volume ends 6% smaller than in the measured structure from which it began. The calculation leaves out thermal and zero-point expansion.", "In our tests on crystals of molecules, so narrow a gap in r²SCAN+rVV10 was typically 25 to 40% narrower than HSE06's, which may itself be too narrow."]}, "run_times": {"this_property": ["r²SCAN+rVV10 single point with band energies, 5 runs (32 atoms, 40 k-points): from 10 s (bands at 62 k-points) to 20 s (bands at 320 k-points) on 16 vCPUs (AMD EPYC), summing to 80 s.", "BoltzTraP2, band interpolation and Boltzmann transport (32 atoms, 3 bands, 587 irreducible k-points): 5 s on 4 vCPUs (AMD EPYC).", "Together these used 22 vCPU-minutes."]}}